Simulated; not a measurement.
{"formula": "MgWO4", "space_group": "P2/c", "property": "elastic stiffness", "method": {"name": "r²SCAN, from the stresses under strains of about 1% with the atoms relaxed, at 0 K", "program": "dft", "known_error": "In our tests of r²SCAN on semiconductors and insulators without moments, the bulk modulus was typically 6% from the measured one (167 crystals), and the shear modulus 4%, mostly too high (57)."}, "notes": ["The constants are the independent ones, in Voigt's notation, with x along a and y in the plane of a and b.", "The first three moduli are a polycrystal's, as Hill's means of Reuss's and Voigt's bounds, and they give the sound speeds and the Debye temperature. The hydrostatic bulk modulus is a single crystal's, in the limit of zero pressure. The minimum conductivity is Cahill's estimate of what vibrations alone would carry in the same solid fully disordered, at high temperature, and isn't the crystal's.", "An elastically stable crystal can still have unstable vibrations.", "The values leave out spin–orbit coupling.", "The remaining notes are on the crystal's structure and ground state.", "A crystal with this formula and space group has been made, but this one began from another, predicted structure, and needn't have the same arrangement of atoms.", "In a wide-gap oxide of Ti, V, Nb, Ta, Mo or W, the gap in r²SCAN is typically 0 to 15% below the measured edge of absorption, by our tests."], "values": {"bulk_modulus_GPa": 131, "shear_modulus_GPa": 42.8, "young_modulus_GPa": 116, "poisson_ratio": 0.35, "elastically_stable": true, "elastic_constants_GPa": {"C11": 215, "C12": 125, "C13": 104, "C22": 218, "C23": 105, "C33": 141, "C44": 41.8, "C55": 42.4, "C66": 62.7, "C15": 1.1, "C25": 0.8, "C35": 17.5, "C46": -12.4}, "density_g_per_cm3": 6.19, "hydrostatic_bulk_modulus_GPa": 125, "bulk_modulus_bounds_GPa": [125, 138], "shear_modulus_bounds_GPa": [40.2, 45.3], "universal_anisotropy_index": 0.74, "bulk_over_shear_modulus": 3.07, "young_moduli_along_x_y_z_GPa": [120, 122, 70.4], "linear_compressibilities_along_x_y_z_per_TPa": [1.27, 1.21, 5.54], "longitudinal_sound_speed_km_per_s": 5.52, "transverse_sound_speed_km_per_s": 2.63, "mean_sound_speed_km_per_s": 2.96, "debye_temperature_K": 383, "minimum_lattice_thermal_conductivity_W_per_m_K": 1.1}, "measured": ["Measured: bulk modulus 160 GPa (wolframite, powder, high-pressure x-ray diffraction).", "Measured: density 6.89 g/cm³.", "Measured: density 6841 kg/m³."], "structure": {"cell": {"a": 5.428, "b": 5.452, "c": 5.526, "beta": 116.69}, "sites": [["Mg", "2e", 0, 0.1315, 0.25], ["W", "2f", 0.5, 0.6497, 0.25], ["O", "4g", 0.222, 0.1359, 0.6739], ["O", "4g", 0.3104, 0.3854, 0.349]], "relaxed_in": "r²SCAN", "starting_structure": "a calculated one from the Alexandria database"}, "ground_state": {"method": "r²SCAN", "program": "dft", "energy_above_hull_meV_per_atom": 51, "magnetic_order": "none"}, "notes_on_the_results": {"notes": ["The remaining notes are on the crystal's structure and ground state.", "The crystal lies 51 meV per atom above another structure of this formula, a measured one (COD 9013903) in space group P2/c too but 10% smaller in volume."]}, "run_times": {"this_property": ["r²SCAN relaxation in a fixed cell for the elastic constants, 9 runs (12 atoms, 128 k-points): from 6 s (2 steps) to 19 s (6 steps) on 16 vCPUs (AMD EPYC), summing to 2.1 min."]}}